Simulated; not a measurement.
{"series": "Films of Co(0001) between two crystals of Mo(110)", "what_changes": "the film's thickness", "about": "These values are gathered from the members' own records, and the series may have further members that aren't given here. A pair of members is compared in the methods that have both. The methods disagree on it if two put it in opposite orders, each by more than any stated margin, and it's otherwise too close to tell if one is within that margin. Signs are counted likewise. A percentage is null where the mean size is within the margin. Agreement between methods doesn't show that they're right.", "quantities": [{"quantity": "the specific resistance at 300 K, in fΩ m²", "methods_and_checks": ["Landauer transmission at zero bias between perfect leads, by plane-wave DFT, with every method on one structure. The value is 1/G − (1/G₁ + 1/G₂)/2, where G₁ and G₂ are the ballistic conductances of the two leads alone. This method missed its lab check. On sharp joins of 27 pairs of elemental metals, the main method differed from the resistances measured in cold, mostly sputtered multilayers by a factor of 1.8 on average, with 16 too high, and several off by over threefold. A magnet counted by a quarter of the sum of its two spins' resistances. Without the 4 pairs that mix most in those samples the mean factor was 1.6. Where two pairs' measurements differ by over 75%, it ordered them rightly 83% of the time. Through a layer of h-BN it was many orders of magnitude under the one measurement, whose transferred sheet may not have been in clean contact. We found no usable measurement for a conducting liner, a residue or a compound's join."], "members": [{"member": "1 atomic plane of Co(0001)"}, {"member": "2 atomic planes of Co(0001)"}, {"member": "4 atomic planes of Co(0001)"}, {"member": "7 atomic planes of Co(0001)"}]}, {"quantity": "the work of adhesion (the least, where several interfaces were parted), in J/m²", "methods_and_checks": ["Plane-wave DFT, at 0 K, with the other methods as single points. Works of adhesion missed our lab check, on 12 similar pairs, nearly all with Cu. Clean cells at 0 K differed from the measurements, most of which were made hot, by 99% of their size on average (10 too high)."], "members": [{"member": "1 atomic plane of Co(0001)"}, {"member": "2 atomic planes of Co(0001)"}, {"member": "4 atomic planes of Co(0001)"}, {"member": "7 atomic planes of Co(0001)"}]}]}